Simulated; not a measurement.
{"property": "adsorption energy beyond DFT", "adsorbate": "AlCl3", "adsorbate_name": "aluminium trichloride", "adsorbate_formula": "AlCl3", "surface": "a free monolayer of WSe₂", "series": ["Adsorption of the methylaluminium chlorides on a free monolayer of WSe₂, changing the number of Cl", "Adsorption of compounds of Al on a free monolayer of WSe₂, changing the ligands", "Adsorption of AlCl3 on layered materials, changing the material"], "definition": "The energy of the slab with one adsorbate, less those of the relaxed clean slab and the free adsorbate, so that a negative one means binding. It has no zero-point, thermal or spin–orbit term.", "slab": "The sheet has the bulk crystal's lattice, and one atom is held so that it can't drift. Its cell has 32 Se and 16 W, and one adsorbate on one side, which is 0.66 per nm².", "structures": "A value beyond DFT is from single points on r²SCAN+rVV10's lattice and structures, and not at its own minimum. The structure with the adsorbate is the lowest found in which it stays whole, from poses that learned potentials proposed. Its Al is bonded to 1 Se of the surface.", "methods": {"RPA": "Exact exchange and the RPA's correlation on PBEsol's orbitals, with PAW, cutoffs of 570 eV for the orbitals and 200 eV for the response, and the DFT code's own corrections for that cutoff and for the mesh. It takes the whole slab, without spin, in a cell 18 Å high, with the k-point (0.5, 0.5), and the free adsorbate in a box. rSE adds renormalised single excitations.", "the functionals": "Plane-wave PAW DFT, with a dipole correction and Gaussian smearing of 0.01 eV, extrapolated to none. r²SCAN+rVV10 relaxed the slabs at a cutoff of 570 eV with a shifted 2×2 mesh. rev-vdW-DF2, RPBE-D3, HSE06-D3 and ωB97M-V are self-consistent single points on those structures, at 510 eV (570 for ωB97M-V). D3 is the dftd3 library's, with zero damping for RPBE and Becke–Johnson damping for HSE06. The free adsorbate is in a box, at Γ. The DFT code's cutoffs are the middle of a smooth edge, and its single points have its search for lower electronic states. The slab's runs have no spin, and that with the adsorbate was tested for a magnetic state."}, "known_errors": {"beyond DFT": "This sort of face and adsorbate is unchecked against measurements. In 76 adsorptions on covalent faces, mostly weak ones (with a median of 0.4 eV), correcting a cluster to CCSD(T) moved RPA+rSE by 0.03 eV (6%) on average, and the RPA alone lay 0.09 eV (17%) from the result. In tests of convergence alone, a finer mesh or a higher response cutoff moved the RPA by 0.01 eV (1%) on average.", "the functionals": "Against 9 measured energies of hydrocarbons, N₂ and CO on graphite or graphene, r²SCAN+rVV10 passed our check. It missed them by 0.01 eV on average (3% of their mean), and changes between like cases by 0.02 eV (7%). The other methods' errors in the energies were 6% in rev-vdW-DF2 and 6% in RPBE-D3. None of those adsorbates had Al or Cl, so this case counts as unchecked. In 76 adsorptions of molecules on silicon and, less often, its oxide and nitride, mostly weak ones, the mean differences from our values corrected to CCSD(T) were 8% (0.05 eV) for r²SCAN+rVV10, 10% for rev-vdW-DF2, 12% for ωB97M-V, 15% for RPBE-D3 and 17% for HSE06-D3. In 70 random cases, two searches that were at least as thorough as this one differed by over 0.05 eV in five (by up to 1.2 eV, or about 50%), and in a sixth only one of them found a minimum with the molecule whole. So a lower structure is missed in a few per cent or more. In 25 cases, 1.3 to 2 times the area moved the energy by 0.02 eV on average (1%), and 0.19 at most. In 27 cases on nine crystalline faces, a slab half as thick again moved it by 0.01 eV on average (1%) and 0.08 at most, but on rutile TiO₂(110) the thickness moved it by up to 0.3 eV (12%)."}, "notes": ["The energies count from a single molecule, but its vapour can be largely dimers or larger clusters, from which it would bind less strongly."], "adsorption_energy_eV": {"RPA+rSE": -0.75, "RPA": -0.61, "r²SCAN+rVV10": -0.76, "rev-vdW-DF2": -0.69, "RPBE-D3": -0.86, "HSE06-D3": -1.15, "ωB97M-V": -0.82}, "agreement": "All the methods agree on the sign.", "parts_of_RPA+rSE_eV": {"without_correlation": 0.56, "RPA_correlation": -1.17, "single_excitations": -0.14}, "structure": {"about": "In Å, from the slab's nearest atom, with z along the outward normal.", "cell_ang": [[13.2, 0.0, 0.0], [-6.6, 11.431, 0.0], [0.0, 0.0, 24.0]], "adsorbate": ["Al 0.00 0.00 2.67", "Cl -1.78 1.02 3.08", "Cl 0.00 -2.06 3.08", "Cl 1.79 1.02 3.08"], "nearest_atoms_of_the_slab": ["Se 0.00 0.00 0.00", "Se 3.32 -0.01 0.00", "Se 1.67 -2.87 0.00", "Se -1.67 -2.87 0.00", "Se 1.65 2.88 0.00", "Se -3.32 -0.01 0.00", "Se -1.65 2.88 0.00", "W 1.67 0.96 -1.64", "W 0.00 -1.93 -1.64", "W -1.67 0.96 -1.64"]}, "run_times": ["the RPA on PBEsol's orbitals, in the DFT code, 2 runs (48 to 52 atoms): 45 to 47 s each on one H200.", "the RPA on PBEsol's orbitals, for the free adsorbate, in the DFT code (4 atoms): 21 s on one H100."]}